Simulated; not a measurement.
{"formula": "Au2Bi", "space_group": "I4/mmm", "property": "relaxed structure and formation energy", "method": {"name": "r²SCAN", "program": "dft", "known_error": "On compounds other than oxides and halides in our tests, it missed measured formation enthalpies by 0.06 eV per atom and volumes by 1.6% on average. Its competing phases and elements may have used any of our builds. Put on one zero, their energies agreed within 0.13 meV per atom in nine of ten, but about one magnetic run in fifty ended in another state."}, "notes": ["A learned potential took the relaxation's first steps, and DFT finished it. No distortion of lower symmetry was looked for, except any that an order of spins or orbitals brings, so the crystal may be unstable against one.", "The values with spin–orbit coupling rest on a further run, with no atom moved. All the others leave it out. In our tests on four compounds of Pb, formation energies lay 0.12 eV per atom below measured enthalpies on average without the coupling, and 0.03 below with it.", "The hull is built from a list of measured and predicted phases of these elements, in the same method. Most of those were relaxed by a learned potential and then loosely by DFT, which in a few left the potential's cell as it was.", "In our tests the cohesive energies of 22 transition metals missed by 0.4 eV per atom on average, and a compound carries its elements' errors in proportion.", "Without spin–orbit coupling, which lowers free atoms of Tl, Pb, Bi and Po, the cohesive energy is too high.", "The states at the Fermi level are averaged over about 0.1 eV.", "The formation energy is relative to fcc Au and rhombohedral Bi."], "values": {"formation_energy_eV_per_atom": 0.114, "energy_above_hull_meV_per_atom": 123, "cohesive_energy_eV_per_atom": 2.93, "band_gap_eV": 0.0, "states_at_fermi_level_per_eV_per_atom": 0.34, "unenhanced_sommerfeld_coefficient_mJ_per_K2_per_mol_of_atoms": 0.81, "density_g_per_cm3": 15.42, "volume_Å3_per_atom": 21.64, "magnetic_order": "none", "formation_energy_with_spin_orbit_eV_per_atom": 0.178, "band_gap_with_spin_orbit_eV": 0.0, "states_at_fermi_level_with_spin_orbit_per_eV_per_atom": 0.38, "dimensions_of_bonding": 3, "is_polar": false, "nearest_neighbours_Å": {"Au–Au": 2.87, "Au–Bi": 3.14}, "neighbours": {"Au": "4 Au at 2.87 Å and 5 Bi (4 at 3.14 and 1 at 3.16 Å)", "Bi": "10 Au (8 at 3.14 and 2 at 3.16 Å) and 4 Bi at 3.61 Å"}, "lowest_mixture_of_other_formulas": [{"formula": "AuBi", "space_group": "P6_3/mmc", "share_of_atoms": 0.667, "formation_energy_eV_per_atom": -0.012, "structure_is_from": "Alexandria"}, {"formula": "Au", "share_of_atoms": 0.333}], "energy_above_that_mixture_meV_per_atom": 123}, "measured": ["Measured on BiAu2 (Fd-3m): Sommerfeld coefficient 0.767 mJ/(K² mol of atoms) (by low-temperature heat capacity, on a single crystal).", "Measured on Au2Bi (phase not stated): band gap 0 eV (a metal, no gap).", "Measured on Au2Bi (maldonite, Fd-3m): density 15.891 g/cm³ (X-ray density).", "Measured on Au2Bi (maldonite, Fd-3m): density 15.46 g/cm³ (directly measured).", "Measured on Au2Bi (maldonite, Fd-3m): density 15.46 g/cm³.", "Measured on BiAu2 (Fd-3m): volume 20.87 Å³/atom (diffraction)."], "structure": {"cell": {"a": 3.607, "c": 9.982}, "sites": [["Au", "4e", 0, 0, 0.3162], ["Bi", "2a", 0, 0, 0]], "relaxed_in": "r²SCAN", "before_relaxation": {"source": "a calculated one from the Alexandria database", "space_group": "I4/mmm", "cell": {"a": 3.62, "c": 10.142}, "sites": [["Au", "4e", 0, 0, 0.3185], ["Bi", "2a", 0, 0, 0]]}}, "notes_on_the_results": {"notes": ["Another structure of this formula, a measured one (COD 9013900) in space group Fd-3m, lies 96 meV per atom below the crystal. That structure has a formation energy of 0.019 eV per atom and 21.6 Å³ per atom, and is listed with 6 atoms in its primitive cell. On its own mesh of k-points, that structure's gap is zero in r²SCAN.", "No lower state came from starting with parallel spins."]}, "run_times": {"relaxation_and_ground_state": ["The learned potential PET-MAD, first guess at the structure, which DFT may not use (3 atoms): 8 s on 4 vCPUs (AMD EPYC).", "r²SCAN single point, 4 runs (3 atoms): from 4 s (512 k-points, light settings) to 11 s (512 k-points, spin-polarised, light settings) on 4 vCPUs (Intel Xeon), summing to 27 s.", "r²SCAN relaxation (3 atoms, 576 k-points, 6 steps): 7 s on 4 vCPUs (Intel Xeon).", "r²SCAN relaxation (3 atoms, 3,888 k-points, 7 steps): 16 s on 16 vCPUs (Intel Xeon).", "r²SCAN single point with band energies (3 atoms, 800 k-points, bands at 278 k-points): 8 s on 4 vCPUs (Intel Xeon).", "r²SCAN single point with density of states (3 atoms, 2,048 k-points): 23 s on 4 vCPUs (Intel Xeon).", "r²SCAN+SOC single point with density of states (3 atoms, 2,048 k-points): 8 s on 16 vCPUs (AMD EPYC).", "Together these used 11 vCPU-minutes."]}}